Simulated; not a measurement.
{"formula": "LaPtSb", "space_group": "P6_3mc", "property": "plasma frequency and Fermi velocity", "method": {"name": "r²SCAN+rVV10", "program": "The DFT code and BoltzTraP2 26.3.1", "known_error": "In our tests on 28 metals, its plasma frequencies missed the measured ones by 13% in the median and were mostly too high, most of all in the magnets Fe and FeSn, at 1.7 and 2.6 times the measured."}, "notes": ["BoltzTraP2 interpolated the bands from 765 irreducible k-points. The sums over the Fermi surface are at 300 K, without spin–orbit coupling. The plasma frequency is Drude's, unscreened. All electrons are taken to have one mean free path λ, which isn't calculated. Correlations that make electrons heavier are left out."], "structure": {"cell": {"a": 4.566, "c": 8.343}, "sites": [["La", "2a", 0, 0, 0], ["Pt", "2b", "1/3", "2/3", 0.2237], ["Sb", "2b", "1/3", "2/3", 0.7582]], "relaxed_in": "r²SCAN+rVV10", "starting_structure": "a calculated one from the Alexandria database"}, "values": {"plasma_frequency_eV": 1.77, "rms_fermi_velocity_1e5_m_per_s": 3.86, "resistivity_times_mean_free_path_1e-16_ohm_m2": 68.4, "lowest_plasma_frequency_eV": 1.13, "highest_plasma_frequency_eV": 2.02, "resistivity_times_mean_free_path_along_best_axis_1e-16_ohm_m2": 55.3, "resistivity_times_mean_free_path_along_worst_axis_1e-16_ohm_m2": 130}, "ground_state": {"method": "r²SCAN+rVV10", "program": "dft", "energy_above_hull_meV_per_atom": 0, "magnetic_order": "none"}, "notes_on_the_results": {"notes": ["The plasma frequency is 2.02 eV in the ab plane and 1.13 along c, with a root mean square of 1.77. On their own k-mesh, these sums have 0.20 states per eV and atom at the Fermi level.", "The resistivity times λ is 55.3 × 10⁻¹⁶ Ω m² in the ab plane and 130 along c, with a harmonic mean of 68.4."]}, "run_times": {"this_property": ["r²SCAN+rVV10 single point with band energies, 2 runs (6 atoms, 405 k-points): 16 s (bands at 56 k-points) and 25 s (bands at 135 k-points) on 4 vCPUs (AMD EPYC).", "r²SCAN+rVV10 single point with band energies, 5 runs (6 atoms, 405 k-points): from 12 s (bands at 320 k-points) to 16 s (bands at 765 k-points) on 16 vCPUs (AMD EPYC), summing to 69 s.", "BoltzTraP2, band interpolation and Boltzmann transport, 4 runs (6 atoms, 6 bands): from 5 s (56 irreducible k-points) to 10 s (765 irreducible k-points) on 4 vCPUs (AMD EPYC), summing to 27 s.", "Together these used 23 vCPU-minutes."]}}